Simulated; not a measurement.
{"formula": "Y2Ir3PdSi4", "space_group": "P-4m2", "property": "relaxed structure and formation energy", "method": {"name": "r²SCAN", "program": "dft", "known_error": "On alloys and other crystals with few anions or none in our tests, it missed measured formation enthalpies by 0.05 eV per atom and volumes by 1.5% on average. Its competing phases and elements may have used any of our builds. Put on one zero, their energies agreed within 0.13 meV per atom in nine of ten, but about one magnetic run in fifty ended in another state."}, "notes": ["A learned potential took the relaxation's first steps, and DFT finished it. No distortion of lower symmetry was looked for, except any that an order of spins or orbitals brings, so the crystal may be unstable against one.", "The values with spin–orbit coupling rest on a further run, with no atom moved. All the others leave it out.", "The hull is built from a list of measured and predicted phases of these elements, in the same method. Most of those were relaxed by a learned potential and then loosely by DFT, which in a few left the potential's cell as it was.", "In our tests the cohesive energies of 22 transition metals missed by 0.4 eV per atom on average, and a compound carries its elements' errors in proportion.", "The states at the Fermi level are averaged over about 0.1 eV.", "A label such as Ir1 counts that element's sites, in the structure's order.", "Our list of phases has no other structure of this formula, so none was compared."], "structure": {"cell": {"a": 4.104, "c": 9.918}, "sites": [["Y", "2g", 0, 0.5, 0.258], ["Ir", "1a", 0, 0, 0], ["Ir", "2g", 0, 0.5, 0.6275], ["Pd", "1b", 0.5, 0.5, 0], ["Si", "1c", 0.5, 0.5, 0.5], ["Si", "1d", 0, 0, 0.5], ["Si", "2g", 0, 0.5, 0.8643]], "relaxed_in": "r²SCAN", "before_relaxation": {"source": "a calculated one from the Alexandria database", "space_group": "P-4m2", "cell": {"a": 4.128, "c": 9.976}, "sites": [["Y", "2g", 0, 0.5, 0.2588], ["Ir", "1a", 0, 0, 0], ["Ir", "2g", 0, 0.5, 0.627], ["Pd", "1b", 0.5, 0.5, 0], ["Si", "1c", 0.5, 0.5, 0.5], ["Si", "1d", 0, 0, 0.5], ["Si", "2g", 0, 0.5, 0.8639]]}}, "values": {"formation_energy_eV_per_atom": -1.083, "energy_above_hull_meV_per_atom": 43, "cohesive_energy_eV_per_atom": 6.32, "band_gap_eV": 0.0, "states_at_fermi_level_per_eV_per_atom": 0.42, "unenhanced_sommerfeld_coefficient_mJ_per_K2_per_mol_of_atoms": 0.98, "density_g_per_cm3": 9.67, "volume_Å3_per_atom": 16.71, "magnetic_order": "none", "formation_energy_with_spin_orbit_eV_per_atom": -1.076, "band_gap_with_spin_orbit_eV": 0.0, "states_at_fermi_level_with_spin_orbit_per_eV_per_atom": 0.44, "dimensions_of_bonding": 3, "is_polar": false, "nearest_neighbours_Å": {"Ir–Si": 2.35, "Pd–Si": 2.45, "Y–Ir": 3.12}, "neighbours": {"Y": "6 Ir (4 at 3.12 and 2 at 3.28 Å), 8 Si (4 at 3.15 and 4 at 3.16 Å) and 2 Pd at 3.28 Å", "Ir1": "4 Si at 2.45 Å, 4 Pd at 2.90 Å and 4 Y at 3.28 Å", "Ir2": "5 Si (1 at 2.35 and 4 at 2.41 Å) and 4 Y at 3.12 Å", "Pd": "4 Si at 2.45 Å, 4 Ir at 2.90 Å and 4 Y at 3.28 Å", "Si1 and Si2": "4 Ir at 2.41 Å, 4 Si at 2.90 Å and 4 Y at 3.16 Å", "Si3": "3 Ir (1 at 2.35 and 2 at 2.45 Å), 2 Pd at 2.45 Å and 4 Y at 3.15 Å"}, "shortest_distances_of_other_pairs_Å": {"Ir–Ir": 3.85}, "lowest_mixture_of_other_formulas": [{"formula": "YIr2Si2", "space_group": "I4/mmm", "share_of_atoms": 0.75, "formation_energy_eV_per_atom": -1.175, "structure_is_from": "the Materials Project"}, {"formula": "YPd2Si2", "space_group": "I4/mmm", "share_of_atoms": 0.25, "formation_energy_eV_per_atom": -0.976, "structure_is_from": "the Materials Project"}], "energy_above_that_mixture_meV_per_atom": 43}, "notes_on_the_results": {"notes": ["The formation energy is relative to hcp Y (ferromagnetic in r²SCAN, unlike the real metal; the moments lower that metal by about 40 meV per Y atom), fcc Ir, fcc Pd (ferromagnetic in r²SCAN, unlike the real metal; the moments lower that metal by about 10 meV per Pd atom) and diamond Si.", "No lower state came from starting with parallel or opposed spins."]}, "run_times": {"relaxation_and_ground_state": ["The learned potential PET-MAD, first guess at the structure, which DFT may not use (10 atoms): 15 s on 4 vCPUs (AMD EPYC).", "r²SCAN single point, 10 runs: from 9 s (10 atoms, 196 k-points, light settings) to 58 s (20 atoms, 100 k-points, spin-polarised, light settings) on 4 vCPUs, summing to 3.9 min.", "r²SCAN single point (20 atoms, 128 k-points, spin-polarised, light settings): 19 s on 16 vCPUs (AMD EPYC).", "r²SCAN relaxation (10 atoms, 256 k-points, 5 steps): 11 s on 16 vCPUs (AMD EPYC).", "r²SCAN single point with band energies (10 atoms, 256 k-points, bands at 148 k-points): 11 s on 16 vCPUs (AMD EPYC).", "r²SCAN single point with density of states (10 atoms, 147 k-points, 1,176-point k-mesh for the density of states): 17 s on 4 vCPUs (AMD EPYC).", "r²SCAN+SOC single point with density of states (10 atoms, 147 k-points, 1,176-point k-mesh for the density of states): 26 s on 16 vCPUs (AMD EPYC).", "Together these used 36 vCPU-minutes."]}}